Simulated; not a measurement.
{"formula": "BeSiAsP", "space_group": "Cc", "property": "point defect", "of": {"defect": "As on P's site"}, "method": {"name": "r²SCAN supercell at one k-point, searched from several starting structures in PBEsol, corrected for its size, and set against HSE06's band edges", "program": "VASP 6.6.1, with our DFT code for the band edges and the permittivity, and pydefect 0.10.1 for the correction", "known_error": "This sort of defect wasn't checked systematically, but donors' levels deeper than 0.1 eV were 0.4 eV from measured ones on average, and anion vacancies' 0.6 eV; formation energies were 0.5 eV off for Schottky and Frenkel pairs, nearly all in halides, and a like calculation of neutral oxygen vacancies was 0.8 eV off."}, "notes": ["Charges from +2 to −2 were calculated, in a supercell of 48 atoms whose images lie 9.8 Å apart. There, at one mean-value k-point, away from Γ, VASP relaxed 13 defect structures with PBEsol, and then, with r²SCAN, the best at each charge that the defect held. A relaxation stops, often at its first step in the second functional, once it is predicted to gain under 4 meV more in the first or 8 meV in the second, and that gain is counted. One that runs out of steps may have up to 50 meV left. The size correction (after Kumagai and Oba) uses a static permittivity of 10.1 to 10.5 by axis.", "An electron that might trap itself beside it wasn't sought. Only the nearest neighbours are listed, so longer bonds may be left out.", "The remaining notes are on the crystal's structure and ground state.", "The gap in r²SCAN is typically 20 to 30% too narrow, by our tests."], "values": {"host_band_gap_eV": 1.71, "stable_charges": [0], "transition_levels": [], "formation_energy_with_fermi_level_at_valence_band_top_eV": {"0": 0.08}, "formation_energy_with_fermi_level_in_mid_gap_eV": 0.08, "growth_for_these_energies": {"favours_the_defect": "most", "chemical_potentials_from_elements_at_0_K_eV": {"As": 0.0, "P": -0.31}, "in_equilibrium_with": ["solid BeSiAs₂ from the Materials Project"]}}, "structure": {"cell": {"a": 7.39, "b": 7.39, "c": 6.372, "beta": 125.22}, "sites": [["Be", "4a", 0, 0.133, 0], ["Si", "4a", 0.0134, 0.3807, 0.4999], ["As", "4a", 0.1241, 0.1164, 0.7501], ["P", "4a", 0.1392, 0.3685, 0.2499]], "relaxed_in": "r²SCAN", "starting_structure": "a calculated one from the Open Quantum Materials Database"}, "ground_state": {"method": "r²SCAN", "program": "our DFT code", "energy_above_hull_meV_per_atom": 4, "magnetic_order": "none"}, "notes_on_the_results": {"notes": ["Aligned by the mean electrostatic potential, HSE06's valence-band top lies 0.28 eV below r²SCAN's, and its conduction-band bottom 0.08 eV above r²SCAN's, whose gap is 1.35 eV with the supercell's settings. Unless it is said below, a deep level stays put while those edges move, so its depth changes by that edge's shift.", "The defect is neutral at every Fermi level, with no level in the gap.", "At a charge of 0, it has 2 Be at 2.24 Å and 2 Si at 2.34 Å, where P had 2 Be at 2.18 Å and 2 Si at 2.26 Å.", "These energies put the crystal 4 meV per atom above its competing phases of other formulas, which is within the functional's error, so it is taken as level with them, which narrows the chemical potentials' range or fixes them."]}, "run_times": {"this_property": ["Our DFT code, r²SCAN single point (8 atoms, 75 k-points): 9 s on 4 vCPUs (AMD EPYC).", "Our DFT code, HSE06 single point with band energies, 2 runs (8 atoms, 5×5×5 k-mesh): 47 s (bands at 1 k-point) and 58 s (bands at 2 k-points) on 16 vCPUs (AMD EPYC).", "Our DFT code, r²SCAN single point with band energies (8 atoms, 128 k-points, bands at 4 k-points): 12 s on 4 vCPUs (AMD EPYC).", "Our DFT code, r²SCAN DFPT Γ-point phonons, permittivity and Born charges with their ground state (8 atoms, 147 k-points, 686-point k-mesh for the density and further k-points of its own for the field's response): 75 s on 16 vCPUs (AMD EPYC).", "pydefect, finite-size charge corrections, 12 runs: 2 to 3 s each on 4 vCPUs, summing to 30 s.", "Its runs, timed or not, include those on the perfect crystal, and any on an element, but not those behind its hull of competing phases."]}}